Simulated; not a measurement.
{"material": "amorphous SiO₂/largely crystalline HfO₂ with an oxide layer of 75% Pa and 25% In", "family": "dipole layers between amorphous silica and largely crystalline hafnia", "design": {"dopant": "In", "codopant": "Pa", "share": 75}, "added_cations_1e14_per_cm2": {"In": 1.81, "Pa": 5.44}, "method": "Learned potentials made this structure. NEP89 quenched the two films, and PET-MAD relaxed them, and then, with every mass set to 25 u, melted the middle of the stack at 5000 K, held it at 3200 K for 4.5 ps, cooled it to 1400 K in 9 ps and then to 100 K, and relaxed it. r²SCAN at 500 eV (PAW, Γ point, dipole correction) then relaxed it for up to 12 steps, towards 0.12 eV/Å. Atoms tagged 0 stayed where the potentials put them, and those tagged 2 moved as one body. The undoped stacks' and crystalline oxides' values were calculated beforehand in the DFT code, with the same PAW files. A threshold shift is the vacuum step of a blank, which is the same stack with a layer of HfO₂, less this stack's.", "check_against_measurements": "This method missed its check: for six elements, differences between mean shifts were 0.32 V off, where 0.25 was allowed and predicting no change gives 0.44. That supports a large change's direction, and not its size. The other quantities are unchecked. No measured shift was compared for In. No measured shift was compared for Pa.", "limits": "There is no silicon channel, gate metal or fixed charge, and the layer was put at the interface by hand. The potentials have no explicit long-range electrostatics. PET-MAD's energies favour large dipoles more than r²SCAN's do, so it probably exaggerates differences between layers. The slab's free faces can set its gap. The melt's height is fixed by an assumed volume for each oxide, which the added thickness mostly repeats.", "note": "This is one small glass. Its step scatters from glass to glass by 0.6 to 1.2 V, depending on the layer, so only the mean of many is a prediction. A state's shares are as the DFT code divides it among the atoms, and another division would give other shares.", "zero_of_the_shifts": "The blank only adds HfO₂ to HfO₂, which should shift nothing, yet its vacuum step lies 0.26 ± 0.05 V from that of the stack with no layer, for an unknown cause. So the zero of these shifts is unsure by about that much, and those from the blank were mostly more negative than the measured ones. This layer's mean shift is negative from the blank and positive from the stack with no layer, so the calculation doesn't show which way it moves a threshold.", "threshold_shift_of_all_cells_V": {"mean": -0.176, "standard_error": 0.06, "cells": 127, "mean_from_the_stack_with_no_layer": 0.085}, "r2SCAN": {"vacuum_step_hafnia_less_silica_eV": -0.637, "slab_gap_eV": 2.419, "highest_filled_state_shares": {"O": 0.95, "Si": 0.0, "Hf": 0.05, "In": 0.0, "Pa": 0.0}, "lowest_empty_state_shares": {"O": 0.07, "Si": 0.0, "Hf": 0.0, "In": 0.0, "Pa": 0.92}, "threshold_shift_V": 0.183, "largest_force_left_eV_per_angstrom": 0.305, "dopants": {"In": {"effective_coordination_number": 4.61, "oxygen_bond_angstrom": 2.098, "share_of_its_oxygens_on_Si": 0.11, "share_of_its_oxygens_on_Hf": 0.33}, "Pa": {"effective_coordination_number": 5.59, "oxygen_bond_angstrom": 2.184, "share_of_its_oxygens_on_Si": 0.4, "share_of_its_oxygens_on_Hf": 0.43}}, "Si_O_Si_bridges": 40, "oxygens_on_one_Si": 16, "O_O_bonds": 0}, "structure_from_the_learned_potentials": {"cell_angstrom": [10.5, 10.5, 30.0], "elements": "O O Si Si Si O O O Si O O Si O O Si O Si O Si Si O O O O O Si O Si O O O O Si O Si Si O O Si O O O O Si O O O O O O Si O O Si O O O O O O Si O Si O Si Si O O O Si Si O O O O O O O Hf O O Hf O Hf O Hf Hf O Hf O Hf Hf O O Hf O O O Hf O O O O O O Hf O O Hf O O Hf O O Hf O Hf O Hf O Hf Hf Hf O Hf O Hf O O O Hf O O O O O O O O O Hf O O Hf In Pa O Pa Pa O In O O O Pa O O Pa O O O O O O O Pa O O O O", "tags": "11100011100110011011101000011110000000100010011110101111001111101011100022111121112122111221121122212221122111211111211112212211121212112211111211111111111111111111111111", "positions_angstrom": [[4.159, 1.384, 10.416], [10.115, 1.45, 9.492], [0.593, 7.987, 9.929], [5.177, 0.056, 7.054], [10.236, 8.836, 7.44], [8.065, 0.122, 8.753], [1.247, 7.966, 13.277], [1.626, 2.835, 10.12], [8.227, 3.331, 13.905], [1.141, 4.42, 7.834], [4.697, 5.555, 5.873], [7.482, 10.415, 16.62], [7.533, 2.228, 10.297], [2.021, 5.082, 5.469], [1.091, 3.98, 6.267], [1.538, 0.258, 10.858], [4.083, 1.833, 11.999], [6.965, 6.523, 7.017], [8.634, 0.994, 10.024], [4.792, 5.07, 9.645], [0.95, 6.533, 9.249], [5.476, 10.496, 8.617], [8.17, 6.715, 9.46], [4.266, 1.364, 6.655], [8.49, 2.088, 7.024], [3.159, 6.142, 5.999], [2.283, 10.496, 5.683], [4.959, 0.0, 10.109], [9.668, 2.313, 16.969], [3.111, 3.113, 12.242], [4.572, 6.628, 10.137], [9.384, 10.019, 6.644], [2.674, 8.983, 6.197], [4.204, 9.258, 6.775], [2.622, 1.268, 6.667], [8.585, 3.684, 6.68], [8.774, 4.814, 7.861], [2.877, 6.382, 7.586], [1.64, 3.461, 11.612], [6.706, 0.15, 6.448], [2.934, 7.616, 5.315], [1.292, 8.655, 7.029], [3.969, 8.606, 16.813], [8.154, 0.487, 7.175], [1.854, 2.555, 6.089], [6.037, 10.35, 11.306], [1.3, 5.016, 11.88], [3.579, 0.562, 12.839], [5.689, 4.235, 10.703], [9.471, 7.399, 7.247], [6.635, 3.077, 11.371], [7.084, 4.106, 6.09], [2.02, 8.142, 10.732], [0.15, 1.859, 13.725], [7.123, 3.423, 15.088], [8.402, 8.353, 13.97], [10.009, 3.853, 5.834], [5.543, 4.683, 8.237], [4.091, 9.168, 10.166], [8.712, 0.163, 11.424], [8.471, 7.092, 11.001], [9.986, 7.807, 11.102], [1.251, 1.318, 9.647], [2.164, 1.002, 8.227], [3.681, 7.8, 10.846], [2.068, 5.464, 8.65], [0.471, 2.622, 12.364], [3.197, 4.701, 9.529], [5.622, 2.238, 12.347], [8.352, 6.4, 7.879], [6.032, 5.204, 6.763], [10.206, 9.215, 9.02], [9.377, 3.3, 23.04], [1.872, 10.161, 22.421], [2.044, 1.697, 20.881], [7.713, 0.657, 20.686], [7.076, 8.847, 16.888], [10.242, 5.335, 20.882], [3.314, 8.561, 22.87], [7.457, 6.838, 19.521], [5.03, 5.67, 21.811], [8.541, 5.237, 19.459], [9.956, 8.645, 24.685], [5.823, 3.64, 21.685], [1.902, 1.566, 24.346], [3.083, 1.524, 22.683], [1.966, 9.834, 12.636], [2.432, 5.075, 20.773], [6.31, 4.614, 16.442], [4.131, 3.343, 22.836], [8.689, 1.382, 22.836], [0.667, 10.426, 20.687], [4.597, 1.382, 20.922], [6.813, 4.717, 23.581], [5.969, 0.073, 21.699], [9.0, 10.3, 16.012], [9.768, 6.995, 22.799], [7.215, 7.708, 24.611], [5.939, 6.581, 23.66], [2.452, 10.192, 19.462], [9.882, 10.136, 22.545], [1.507, 3.517, 22.547], [1.983, 8.612, 24.5], [6.708, 2.059, 22.522], [7.653, 3.675, 12.456], [0.629, 6.887, 24.26], [1.726, 6.776, 22.561], [0.96, 2.506, 14.986], [5.906, 7.241, 20.625], [4.327, 4.458, 17.098], [1.895, 4.992, 24.569], [3.37, 1.546, 19.245], [10.286, 0.409, 18.834], [9.891, 5.974, 18.102], [8.744, 1.598, 19.234], [10.045, 1.724, 21.104], [8.722, 5.204, 22.801], [10.458, 6.492, 15.346], [0.871, 3.465, 20.514], [1.325, 4.688, 16.798], [1.232, 6.918, 20.557], [3.026, 5.137, 22.861], [0.514, 3.349, 24.241], [2.162, 6.871, 18.7], [8.385, 8.504, 23.206], [9.898, 1.384, 24.528], [3.831, 8.767, 18.888], [7.668, 4.36, 21.09], [4.871, 3.731, 19.833], [7.382, 10.298, 23.204], [3.62, 4.97, 18.962], [9.918, 5.175, 24.581], [7.478, 0.867, 17.907], [5.399, 8.352, 22.423], [7.435, 6.942, 22.157], [0.182, 8.535, 20.387], [3.944, 6.728, 23.921], [4.31, 10.485, 23.108], [1.051, 9.081, 16.794], [5.472, 9.18, 20.053], [7.192, 7.593, 15.418], [7.489, 4.189, 18.017], [2.365, 1.195, 17.124], [0.69, 10.234, 24.134], [2.769, 3.79, 15.621], [0.413, 0.496, 16.594], [2.759, 5.759, 14.702], [4.236, 0.314, 15.956], [9.792, 4.363, 16.543], [3.048, 8.061, 20.911], [0.891, 7.083, 17.09], [4.578, 0.33, 18.109], [9.759, 3.424, 19.234], [7.91, 5.86, 16.114], [0.103, 6.266, 13.256], [2.93, 9.5, 14.595], [4.675, 6.748, 19.098], [3.827, 7.525, 14.651], [5.752, 8.653, 14.244], [2.254, 3.296, 18.96], [0.581, 0.288, 13.718], [7.304, 8.056, 11.502], [9.451, 4.365, 14.249], [5.55, 6.28, 15.382], [3.842, 7.769, 12.438], [7.324, 9.722, 12.802], [9.0, 1.876, 13.914], [4.091, 2.246, 15.327], [6.412, 0.448, 15.496], [8.772, 5.97, 12.112]]}, "structure_after_r2SCAN": {"cell_angstrom": [10.5, 10.5, 30.0], "elements": "O O Si Si Si O O O Si O O Si O O Si O Si O Si Si O O O O O Si O Si O O O O Si O Si Si O O Si O O O O Si O O O O O O Si O O Si O O O O O O Si O Si O Si Si O O O Si Si O O O O O O O Hf O O Hf O Hf O Hf Hf O Hf O Hf Hf O O Hf O O O Hf O O O O O O Hf O O Hf O O Hf O O Hf O Hf O Hf O Hf Hf Hf O Hf O Hf O O O Hf O O O O O O O O O Hf O O Hf In Pa O Pa Pa O In O O O Pa O O Pa O O O O O O O Pa O O O O", "tags": "11100011100110011011101000011110000000100010011110101111001111101011100022111121112122111221121122212221122111211111211112212211121212112211111211111111111111111111111111", "positions_angstrom": [[4.259, 1.465, 10.451], [10.138, 1.54, 9.397], [0.675, 7.981, 9.84], [5.177, 0.056, 7.054], [10.236, 8.836, 7.44], [8.065, 0.122, 8.753], [1.106, 8.315, 13.006], [1.68, 2.933, 10.042], [8.328, 3.545, 13.806], [1.141, 4.42, 7.834], [4.697, 5.555, 5.873], [7.359, 10.479, 16.346], [7.559, 2.303, 10.205], [2.021, 5.082, 5.469], [1.091, 3.98, 6.267], [1.554, 0.358, 10.81], [4.147, 2.073, 11.978], [6.965, 6.523, 7.017], [8.673, 1.076, 9.958], [4.846, 5.2, 9.612], [0.892, 6.5, 9.184], [5.476, 10.496, 8.617], [8.092, 6.752, 9.415], [4.266, 1.364, 6.655], [8.49, 2.088, 7.024], [3.159, 6.142, 5.999], [2.283, 10.496, 5.683], [5.108, 0.095, 10.182], [9.78, 2.368, 16.691], [3.227, 3.408, 12.087], [4.707, 6.812, 9.875], [9.384, 10.019, 6.644], [2.674, 8.983, 6.197], [4.204, 9.258, 6.775], [2.622, 1.268, 6.667], [8.585, 3.684, 6.68], [8.774, 4.814, 7.861], [2.877, 6.382, 7.586], [1.722, 3.662, 11.501], [6.706, 0.15, 6.448], [2.934, 7.616, 5.315], [1.292, 8.655, 7.029], [3.945, 8.619, 16.48], [8.154, 0.487, 7.175], [1.854, 2.555, 6.089], [6.273, 10.566, 11.326], [1.253, 5.168, 11.828], [3.529, 0.948, 12.947], [5.791, 4.422, 10.679], [9.471, 7.399, 7.247], [6.709, 3.207, 11.289], [7.084, 4.106, 6.09], [2.172, 8.15, 10.457], [0.336, 2.243, 13.742], [7.19, 3.548, 14.953], [8.816, 8.1, 13.788], [10.009, 3.853, 5.834], [5.543, 4.683, 8.237], [4.245, 9.318, 10.598], [8.893, 0.294, 11.386], [8.496, 7.161, 10.897], [10.047, 7.79, 10.998], [1.268, 1.415, 9.602], [2.164, 1.002, 8.227], [3.784, 7.81, 10.79], [2.068, 5.464, 8.65], [0.665, 2.693, 12.267], [3.229, 4.844, 9.6], [5.684, 2.455, 12.317], [8.352, 6.4, 7.879], [6.032, 5.204, 6.763], [10.206, 9.215, 9.02], [9.565, 3.537, 22.769], [2.059, 10.398, 22.15], [2.134, 1.864, 20.64], [7.773, 0.969, 20.343], [7.096, 8.9, 16.724], [10.422, 5.522, 20.661], [3.502, 8.798, 22.599], [7.63, 6.958, 19.223], [5.211, 5.937, 21.566], [8.816, 5.443, 19.222], [10.144, 8.882, 24.414], [6.114, 3.925, 21.57], [2.09, 1.803, 24.075], [3.271, 1.762, 22.412], [1.951, 10.1, 12.633], [2.602, 5.287, 20.444], [6.609, 4.68, 16.427], [4.319, 3.58, 22.565], [8.876, 1.619, 22.565], [0.739, 10.65, 20.426], [4.711, 1.543, 20.643], [7.0, 4.954, 23.31], [6.141, 0.276, 21.432], [8.714, 10.339, 15.397], [9.956, 7.232, 22.528], [7.402, 7.945, 24.34], [6.127, 6.818, 23.389], [2.506, 10.317, 19.199], [10.07, 10.373, 22.274], [1.695, 3.754, 22.276], [2.171, 8.85, 24.229], [6.882, 2.267, 22.317], [7.806, 3.739, 12.317], [0.816, 7.124, 23.989], [1.913, 7.014, 22.29], [1.062, 3.179, 14.855], [6.098, 7.482, 20.344], [4.65, 4.63, 16.966], [2.082, 5.229, 24.298], [3.521, 1.564, 19.055], [10.284, 0.579, 18.6], [10.25, 6.184, 17.944], [8.782, 1.944, 18.909], [10.119, 2.0, 20.778], [8.91, 5.442, 22.53], [10.748, 6.427, 15.207], [1.125, 3.66, 20.228], [1.697, 4.896, 16.871], [1.385, 7.154, 20.291], [3.213, 5.374, 22.59], [0.702, 3.586, 23.97], [2.378, 7.32, 18.496], [8.572, 8.741, 22.935], [10.086, 1.621, 24.257], [3.928, 8.88, 18.601], [7.954, 4.54, 20.847], [5.312, 4.026, 19.672], [7.569, 10.535, 22.933], [3.962, 5.078, 18.83], [10.106, 5.412, 24.31], [7.645, 0.944, 17.584], [5.586, 8.59, 22.152], [7.621, 7.18, 21.877], [0.297, 8.738, 20.197], [4.132, 6.965, 23.65], [4.498, 10.722, 22.837], [0.766, 9.084, 16.393], [5.618, 9.386, 19.764], [7.611, 7.601, 15.349], [7.847, 4.035, 17.953], [2.217, 1.075, 16.577], [0.878, 10.471, 23.863], [3.031, 4.109, 15.502], [0.147, 0.447, 16.398], [2.961, 6.065, 14.772], [4.036, 0.52, 15.606], [10.183, 4.49, 16.448], [3.24, 8.259, 20.664], [1.375, 7.15, 16.761], [4.561, 0.415, 17.736], [10.174, 3.65, 18.814], [8.223, 5.926, 16.258], [0.012, 6.549, 13.122], [3.23, 9.392, 14.122], [4.864, 6.931, 18.846], [4.283, 7.581, 14.446], [6.246, 8.647, 13.98], [2.655, 3.362, 18.745], [0.803, 0.67, 13.938], [7.45, 8.257, 11.388], [9.432, 4.675, 14.156], [5.97, 6.359, 15.258], [3.938, 7.323, 12.302], [7.613, 9.796, 12.763], [9.202, 2.152, 13.885], [4.172, 2.496, 15.2], [6.176, 0.49, 15.334], [8.743, 6.017, 11.969]]}, "run_times": ["melt and quench of 2 cells with the learned potential PET-MAD, 64 runs (170 atoms): 4,447 to 6,312 s each on 4 vCPUs (AMD EPYC).", "r²SCAN relaxation, 128 runs (170 atoms): 335 to 3,341 s each on 16 vCPUs (AMD EPYC, Intel Xeon).", "HSE06 single point, 4 runs (170 atoms): 583 to 734 s each on 16 vCPUs (AMD EPYC)."]}